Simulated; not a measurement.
{"formula": "C8H10FeO4", "space_group": "P-1", "property": "phonon spectrum", "method": {"name": "harmonic phonons by finite displacements in r²SCAN+rVV10", "program": "The DFT code for the forces and phonopy 4.13 for the interpolation, with our own scripts for the force constants and sums", "known_error": "In our tests of r²SCAN on magnetic insulators, mostly with a U, the highest optical frequency at Γ, without any longitudinal shift, was typically 1% from the measured one and at worst 35% (17 crystals), and the entropy, which lacks the spins' part, up to 22% too low (4)."}, "notes": ["The force constants are from frozen waves at 8 distinct wavevectors, on a superlattice that is at least 10 Å across.", "The LO–TO splitting is from Born charges and ε∞ found by perturbation theory with PBEsol+U, on the crystal as relaxed in PBEsol+U, with a U of 3.5 eV on Fe, so the longitudinal modes and the highest frequency are less sure than the rest.", "The sums over the modes are given whether or not the crystal survives to each temperature, and leave out anharmonicity, thermal expansion and the spins' part.", "An instability between the calculated wavevectors could be missed, as could a weak one to a uniform strain.", "The Debye temperature is that of a Debye spectrum with the same mean frequency, and can lie far from the usual one, which rests on the sound waves.", "The dispersion's lines are in the reciprocal axes of the conventional cell, and run from Γ up to the wave that doubles the primitive cell. A point with * is interpolated, which is least sure for the lowest branches, and can make a real mode imaginary. At ζ = 0 the longitudinal modes have their shift for that direction. Only the lowest and the highest modes are listed, and … stands for the rest.", "Wavevectors q are in the reciprocal axes of the conventional cell.", "The remaining notes are on the crystal's structure and ground state.", "Without a U, the gap in r²SCAN+rVV10 of a compound with moments on an open d shell can be several times too narrow.", "r²SCAN+rVV10 can choose the wrong magnetic order, or give one to a crystal that really has none."], "caution": "Some of these results are doubtful; see the notes after them.", "values": {"has_imaginary_modes": null, "highest_frequency_cm-1": 3072, "optical_frequencies_at_gamma_cm-1": [55, 63, 71, 80, 91, 107, 109, 118, 123, 145, 154, 156, 171, 192, 195, 203, 212, 218, 221, 232, 238, 244, 261, 264, 275, 293, 301, 322, 333, 354, 360, 386, 392, 427, 436, 444, 465, 494, 523, 523, 524, 624, 627, 711, 718, 726, 731, 750, 752, 762, 772, 810, 812, 862, 866, 870, 873, 907, 912, 936, 936, 961, 963, 988, 994, 1050, 1051, 1059, 1059, 1076, 1077, 1093, 1094, 1122, 1123, 1125, 1126, 1222, 1222, 1238, 1239, 1257, 1258, 1286, 1287, 1310, 1311, 1313, 1315, 1343, 1347, 1347, 1352, 1356, 1359, 1365, 1369, 1379, 1385, 1420, 1421, 1434, 1453, 1463, 1464, 1468, 1470, 1473, 1477, 1494, 1496, 1503, 1551, 1559, 1575, 2989, 2990, 2992, 2992, 3001, 3002, 3008, 3009, 3036, 3038, 3042, 3042, 3056, 3058, 3058, 3062, 3064, 3064, 3071, 3072], "frequencies_at_zone_boundary_cm-1": {"q = (0, 0, 1/2)": [18, 25, 36, 37, 58, 69, 86, 95, 105, 111, 121, 122, 146, 151, 155, 163, 191, 198, 203, 214, 219, 220, 230, 238, 247, 262, 267, 273, 293, 304, 319, 336, 355, 361, 384, 394, 425, 437, 447, 466, 496, 517, 523, 529, 624, 627, 714, 715, 726, 731, 750, 753, 764, 772, 811, 811, 862, 865, 872, 872, 908, 910, 935, 936, 961, 963, 989, 994, 1050, 1051, 1059, 1059, 1076, 1076, 1093, 1094, 1122, 1124, 1125, 1126, 1222, 1222, 1237, 1240, 1255, 1260, 1284, 1288, 1310, 1311, 1313, 1315, 1345, 1346, 1349, 1351, 1357, 1358, 1366, 1369, 1382, 1384, 1420, 1421, 1443, 1453, 1463, 1463, 1468, 1470, 1473, 1477, 1494, 1496, 1503, 1551, 1559, 1575, 2989, 2991, 2992, 2992, 3001, 3002, 3008, 3009, 3036, 3039, 3042, 3042, 3057, 3058, 3059, 3062, 3064, 3064, 3071, 3071], "q = (1/2, 0, 0)": [23, 54, 57, 67, 80, 84, 85, 96, 97, 99, 118, 132, 140, 149, 161, 165, 187, 199, 208, 218, 218, 220, 235, 239, 250, 254, 268, 272, 290, 295, 328, 337, 350, 367, 383, 400, 427, 439, 446, 463, 503, 518, 522, 523, 616, 621, 716, 716, 726, 731, 750, 753, 765, 772, 810, 812, 865, 866, 869, 875, 908, 912, 930, 931, 960, 962, 989, 991, 1049, 1050, 1058, 1061, 1074, 1078, 1094, 1095, 1120, 1123, 1124, 1126, 1225, 1225, 1237, 1240, 1259, 1259, 1284, 1285, 1307, 1309, 1315, 1316, 1344, 1344, 1349, 1350, 1360, 1361, 1366, 1366, 1381, 1382, 1423, 1424, 1437, 1441, 1460, 1466, 1467, 1470, 1475, 1476, 1496, 1498, 1522, 1559, 1566, 1583, 2990, 2990, 2991, 2991, 3001, 3002, 3010, 3010, 3037, 3039, 3043, 3043, 3058, 3058, 3058, 3059, 3064, 3065, 3072, 3072], "q = (1/2, 0, 1/2)": [26, 47, 62, 62, 71, 82, 91, 96, 103, 110, 115, 128, 130, 147, 166, 169, 187, 201, 204, 218, 219, 220, 233, 239, 250, 256, 267, 271, 293, 293, 321, 344, 348, 368, 384, 400, 428, 439, 446, 464, 503, 515, 523, 524, 616, 621, 716, 716, 726, 731, 750, 753, 765, 772, 811, 812, 865, 865, 870, 875, 909, 911, 930, 932, 960, 962, 990, 990, 1049, 1050, 1059, 1060, 1074, 1078, 1094, 1095, 1120, 1123, 1125, 1126, 1224, 1225, 1237, 1240, 1258, 1260, 1284, 1285, 1308, 1309, 1315, 1316, 1344, 1345, 1349, 1350, 1360, 1362, 1365, 1367, 1381, 1382, 1423, 1423, 1438, 1440, 1460, 1466, 1466, 1470, 1475, 1476, 1497, 1497, 1522, 1559, 1566, 1583, 2990, 2990, 2991, 2991, 3001, 3002, 3010, 3010, 3037, 3039, 3043, 3043, 3058, 3058, 3058, 3060, 3064, 3065, 3072, 3072], "q = (0, 1/2, 0)": [37, 56, 58, 74, 77, 88, 89, 106, 117, 118, 120, 130, 140, 152, 155, 166, 174, 187, 188, 208, 210, 211, 226, 231, 232, 258, 271, 284, 305, 314, 317, 327, 336, 353, 392, 400, 420, 443, 459, 461, 514, 520, 523, 523, 608, 628, 719, 721, 723, 725, 748, 754, 766, 767, 822, 822, 861, 866, 868, 872, 910, 911, 926, 931, 964, 966, 988, 988, 1050, 1051, 1059, 1060, 1075, 1076, 1092, 1094, 1121, 1125, 1127, 1129, 1219, 1222, 1240, 1241, 1254, 1260, 1284, 1287, 1310, 1311, 1315, 1321, 1342, 1344, 1350, 1350, 1358, 1359, 1369, 1369, 1379, 1384, 1421, 1433, 1436, 1444, 1462, 1466, 1468, 1471, 1477, 1484, 1490, 1490, 1505, 1553, 1556, 1575, 2988, 2990, 2992, 2992, 3001, 3001, 3008, 3009, 3038, 3038, 3042, 3042, 3056, 3058, 3058, 3062, 3066, 3066, 3070, 3070], "q = (0, 1/2, 1/2)": [50, 58, 62, 64, 77, 80, 93, 104, 112, 115, 123, 141, 146, 146, 154, 166, 173, 185, 192, 206, 206, 212, 226, 233, 235, 259, 271, 283, 302, 312, 318, 328, 336, 352, 392, 401, 423, 440, 458, 462, 515, 519, 520, 526, 608, 628, 719, 719, 723, 727, 748, 754, 765, 767, 822, 822, 861, 866, 866, 875, 910, 911, 926, 930, 964, 966, 988, 988, 1050, 1051, 1056, 1063, 1075, 1076, 1092, 1094, 1122, 1124, 1126, 1129, 1219, 1223, 1239, 1242, 1256, 1258, 1285, 1286, 1308, 1315, 1315, 1318, 1342, 1344, 1350, 1350, 1356, 1361, 1367, 1369, 1378, 1384, 1422, 1435, 1435, 1444, 1462, 1466, 1468, 1471, 1476, 1485, 1490, 1490, 1504, 1553, 1557, 1575, 2988, 2990, 2992, 2992, 3001, 3001, 3008, 3009, 3038, 3038, 3042, 3042, 3056, 3058, 3058, 3062, 3066, 3066, 3070, 3070], "q = (1/2, 1/2, 0)": [51, 68, 71, 72, 82, 88, 101, 105, 111, 112, 126, 129, 136, 153, 160, 176, 178, 188, 196, 206, 214, 217, 217, 226, 241, 242, 278, 278, 297, 314, 323, 333, 347, 367, 387, 403, 421, 436, 457, 459, 506, 516, 520, 523, 612, 624, 719, 721, 723, 729, 750, 755, 768, 769, 821, 822, 862, 864, 872, 873, 910, 910, 923, 924, 963, 966, 987, 989, 1050, 1051, 1058, 1059, 1075, 1076, 1093, 1096, 1119, 1123, 1127, 1127, 1222, 1222, 1241, 1241, 1258, 1261, 1282, 1283, 1306, 1309, 1315, 1316, 1343, 1344, 1348, 1353, 1362, 1365, 1365, 1367, 1379, 1381, 1424, 1427, 1435, 1436, 1459, 1464, 1468, 1473, 1480, 1487, 1489, 1490, 1516, 1558, 1570, 1585, 2989, 2990, 2992, 2992, 3001, 3002, 3009, 3010, 3037, 3038, 3043, 3043, 3058, 3058, 3058, 3060, 3066, 3066, 3071, 3071], "q = (1/2, 1/2, 1/2)": [57, 60, 76, 79, 79, 91, 96, 100, 110, 116, 126, 131, 134, 152, 163, 175, 178, 187, 193, 201, 216, 217, 219, 226, 241, 242, 277, 280, 299, 312, 327, 331, 348, 366, 386, 404, 420, 436, 456, 459, 508, 516, 518, 523, 612, 624, 720, 721, 725, 726, 750, 754, 768, 770, 821, 822, 863, 864, 872, 872, 910, 910, 923, 924, 964, 966, 987, 989, 1050, 1051, 1058, 1059, 1075, 1076, 1093, 1096, 1120, 1122, 1127, 1128, 1222, 1222, 1240, 1242, 1258, 1261, 1282, 1282, 1306, 1309, 1315, 1318, 1343, 1343, 1348, 1353, 1362, 1365, 1365, 1368, 1379, 1381, 1425, 1426, 1435, 1436, 1459, 1464, 1468, 1472, 1480, 1487, 1489, 1490, 1516, 1558, 1570, 1585, 2989, 2990, 2992, 2992, 3001, 3002, 3009, 3010, 3038, 3038, 3043, 3043, 3058, 3058, 3058, 3060, 3066, 3066, 3071, 3071]}, "dispersion_cm-1": {"(ζ, 0, 0)": {"ζ = 0": [0, 0, 0, 55, 63, 71, 79, 91, 107, 109, 117, 123, 145, 155, 156, 171, 192, "…", 3062, 3064, 3064, 3071, 3072], "ζ = 1/4*": [20, 37, 53, 58, 72, 76, 84, 89, 101, 110, 121, 128, 140, 145, 161, "…", 3061, 3064, 3064, 3072, 3072], "ζ = 1/2": [23, 54, 57, 67, 80, 84, 85, 96, 97, 99, 118, 132, 140, 149, 161, "…", 3059, 3064, 3065, 3072, 3072]}, "(0, ζ, 0)": {"ζ = 0": [0, 0, 0, 55, 63, 71, 79, 92, 107, 109, 117, 123, 145, 155, 156, 171, 192, "…", 3062, 3064, 3064, 3071, 3072], "ζ = 1/4*": [31, 34, 56, 63, 66, 73, 88, 100, 107, 115, 121, 126, 144, 149, 158, "…", 3062, 3065, 3065, 3071, 3071], "ζ = 1/2": [37, 56, 58, 74, 77, 88, 89, 106, 117, 118, 120, 130, 140, 152, 155, "…", 3062, 3066, 3066, 3070, 3070]}, "(0, 0, ζ)": {"ζ = 0": [0, 0, 0, 55, 63, 71, 79, 91, 107, 109, 117, 123, 145, 155, 156, 171, 192, "…", 3062, 3064, 3064, 3071, 3072], "ζ = 1/4*": [11, 17, 25, 46, 62, 69, 83, 94, 106, 113, 116, 124, 145, 153, 155, "…", 3062, 3064, 3064, 3071, 3072], "ζ = 1/2": [18, 25, 36, 37, 58, 69, 86, 95, 105, 111, 121, 122, 146, 151, 155, "…", 3062, 3064, 3064, 3071, 3071]}}, "density_of_states": {"bin_width_cm-1": 200, "percent_of_modes": [13, 12, 6, 7, 10, 9, 16, 12, 0, 0, 0, 0, 0, 0, 3, 12]}, "mean_frequency_cm-1": 1139, "mean_frequency_by_element_cm-1": {"Fe": 217, "H": 1692, "C": 879, "O": 506}, "debye_temperature_of_the_mean_frequency_K": 2184, "widest_gap_cm-1": 1403, "branch_groups": [{"branches": 34, "range_cm-1": [0, 368], "kinetic_energy_percent": {"O": 36, "C": 36, "Fe": 16, "H": 12}}, {"branches": 2, "range_cm-1": [382, 404], "kinetic_energy_percent": {"C": 44, "O": 42}}, {"branches": 1, "range_cm-1": [420, 428], "kinetic_energy_percent": {"C": 50, "O": 38, "H": 11}}, {"branches": 3, "range_cm-1": [436, 466], "kinetic_energy_percent": {"C": 44, "O": 30, "H": 18}}, {"branches": 4, "range_cm-1": [494, 529], "kinetic_energy_percent": {"O": 39, "C": 31, "H": 28}}, {"branches": 2, "range_cm-1": [608, 628], "kinetic_energy_percent": {"O": 50, "C": 35, "H": 14}}, {"branches": 4, "range_cm-1": [711, 731], "kinetic_energy_percent": {"C": 59, "O": 31, "H": 10}}, {"branches": 2, "range_cm-1": [748, 755], "kinetic_energy_percent": {"C": 68, "O": 25}}, {"branches": 2, "range_cm-1": [762, 772], "kinetic_energy_percent": {"C": 56, "O": 33, "H": 11}}, {"branches": 2, "range_cm-1": [810, 822], "kinetic_energy_percent": {"H": 53, "C": 41}}, {"branches": 4, "range_cm-1": [861, 875], "kinetic_energy_percent": {"C": 47, "H": 46}}, {"branches": 2, "range_cm-1": [907, 912], "kinetic_energy_percent": {"C": 52, "H": 38, "O": 10}}, {"branches": 2, "range_cm-1": [923, 937], "kinetic_energy_percent": {"H": 48, "C": 33, "O": 19}}, {"branches": 2, "range_cm-1": [960, 966], "kinetic_energy_percent": {"C": 63, "H": 36}}, {"branches": 2, "range_cm-1": [987, 994], "kinetic_energy_percent": {"C": 52, "O": 30, "H": 17}}, {"branches": 4, "range_cm-1": [1049, 1063], "kinetic_energy_percent": {"C": 48, "H": 43}}, {"branches": 2, "range_cm-1": [1074, 1078], "kinetic_energy_percent": {"H": 56, "C": 40}}, {"branches": 2, "range_cm-1": [1092, 1096], "kinetic_energy_percent": {"C": 68, "H": 32}}, {"branches": 4, "range_cm-1": [1119, 1129], "kinetic_energy_percent": {"H": 52, "C": 46}}, {"branches": 2, "range_cm-1": [1219, 1225], "kinetic_energy_percent": {"H": 63, "C": 36}}, {"branches": 2, "range_cm-1": [1237, 1242], "kinetic_energy_percent": {"H": 68, "C": 31}}, {"branches": 2, "range_cm-1": [1254, 1261], "kinetic_energy_percent": {"H": 70, "C": 26}}, {"branches": 2, "range_cm-1": [1282, 1288], "kinetic_energy_percent": {"H": 73, "C": 26}}, {"branches": 4, "range_cm-1": [1306, 1321], "kinetic_energy_percent": {"H": 75, "C": 22}}, {"branches": 8, "range_cm-1": [1342, 1369], "kinetic_energy_percent": {"H": 67, "C": 31}}, {"branches": 2, "range_cm-1": [1378, 1385], "kinetic_energy_percent": {"H": 59, "C": 36}}, {"branches": 4, "range_cm-1": [1420, 1453], "kinetic_energy_percent": {"C": 61, "O": 22, "H": 17}}, {"branches": 9, "range_cm-1": [1459, 1522], "kinetic_energy_percent": {"H": 81, "C": 15}}, {"branches": 3, "range_cm-1": [1551, 1585], "kinetic_energy_percent": {"C": 69, "O": 27}}, {"branches": 4, "range_cm-1": [2988, 2992], "kinetic_energy_percent": {"H": 94}}, {"branches": 4, "range_cm-1": [3001, 3010], "kinetic_energy_percent": {"H": 94}}, {"branches": 4, "range_cm-1": [3036, 3043], "kinetic_energy_percent": {"H": 92}}, {"branches": 8, "range_cm-1": [3056, 3072], "kinetic_energy_percent": {"H": 91}}], "zero_point_energy_meV_per_atom": 211.8, "vibrational_free_energy_meV_per_atom": {"50 K": 212, "100 K": 211, "200 K": 206, "298 K": 198, "600 K": 155, "1000 K": 63}, "vibrational_entropy_J_per_K_mol_atoms": {"50 K": 1.0, "100 K": 2.8, "200 K": 6.3, "298 K": 9.3, "600 K": 17.7, "1000 K": 26.5}, "isochoric_heat_capacity_J_per_K_mol_atoms": {"50 K": 1.7, "100 K": 3.7, "200 K": 6.5, "298 K": 9.0, "600 K": 15.2, "1000 K": 19.4}, "isochoric_specific_heat_at_298_K_J_per_g_K": 0.912, "mean_on_site_force_constant_N_per_m": {"Fe": 198, "H": 224, "C": 806, "O": 411}, "rms_displacement_along_one_axis_at_298_K_Å": null, "rms_displacement_along_one_axis_at_0_K_Å": null, "rms_displacement_by_axis_at_298_K_Å": null}, "structure": {"cell": {"a": 5.142, "b": 6.534, "c": 13.069, "alpha": 99.48, "beta": 100.93, "gamma": 102.25}, "sites": [["Fe", "2i", 0.2398, 0.3941, 0.4548], ["H", "2i", 0.0436, 0.9938, 0.1456], ["H", "2i", 0.0859, 0.9759, 0.6744], ["H", "2i", 0.1294, 0.704, 0.7859], ["H", "2i", 0.1629, 0.9408, 0.9612], ["H", "2i", 0.1771, 0.3449, 0.78], ["H", "2i", 0.258, 0.339, 0.9721], ["H", "2i", 0.312, 0.8234, 0.2188], ["H", "2i", 0.4708, 0.8476, 0.8466], ["H", "2i", 0.4514, 0.7593, 0.0336], ["H", "2i", 0.4853, 0.5107, 0.1552], ["C", "2i", 0.1678, 0.0074, 0.8899], ["C", "2i", 0.2681, 0.8644, 0.81], ["C", "2i", 0.2884, 0.9605, 0.7111], ["C", "2i", 0.3452, 0.2371, 0.9201], ["C", "2i", 0.3727, 0.8069, 0.6323], ["C", "2i", 0.3756, 0.3291, 0.8218], ["C", "2i", 0.4826, 0.1843, 0.7432], ["C", "2i", 0.5036, 0.2871, 0.6487], ["O", "2i", 0.1847, 0.6561, 0.5667], ["O", "2i", 0.293, 0.2424, 0.5733], ["O", "2i", 0.2763, 0.5782, 0.3476], ["O", "2i", 0.3784, 0.1773, 0.3635]], "relaxed_in": "r²SCAN+rVV10", "starting_structure": "a measured one from the Crystallography Open Database"}, "ground_state": {"method": "r²SCAN+rVV10", "program": "dft", "energy_above_hull_meV_per_atom": 115, "magnetic_order": "antiferromagnetic"}, "notes_on_the_results": {"notes": ["The mode of 18 cm⁻¹ at q = (0, 0, 1/2) is within the calculation's noise of zero, and so might be imaginary.", "The optical frequencies at Γ are without the shift of the longitudinal modes, which takes none above the highest.", "The zone's boundary is listed only where a wave doubles the cell. The softest mode there has 34% of its kinetic energy on O, 33% on C and 30% on Fe, and moves the atoms mostly along a.", "A mode at Γ or on the zone's boundary is too soft, beside the calculation's noise, to be sure of its frequency or that it's real, so the displacements are unsettled and may be far off, and the sums at 50 to 200 K are less sure than the rest.", "The forces are those of its calculated antiferromagnetic order at 0 K."]}, "run_times": {"this_property": ["r²SCAN+rVV10 single point, 622 runs (spin-polarised): from 57 s to 13 min (both of those: 92 atoms, 96 k-points) on 16 vCPUs, summing to 35 h.", "PBEsol+U single point, 2 runs (92 atoms, spin-polarised): 11 s (16 k-points) and 52 s (48 k-points) on 16 vCPUs (AMD EPYC).", "PBEsol+U relaxation, 3 runs (92 atoms, spin-polarised): from 19 s (24 k-points, 2 steps) to 96 s (30 k-points, 17 steps) on 16 vCPUs (AMD EPYC), summing to 2.6 min.", "PBEsol+U single point with band energies, 2 runs (92 atoms, 48 k-points, spin-polarised): 65 s (bands at 68 k-points) and 65 s (bands at 29 k-points) on 16 vCPUs (AMD EPYC).", "PBEsol+U DFPT permittivity and Born charges with their ground state (92 atoms, 48 k-points, 48-point k-mesh for the field's response in a reduced basis, spin-polarised): 17 min on 32 vCPUs (AMD EPYC).", "phonopy, phonon spectrum and thermal properties from given force constants (46 atoms): 23 s on 4 vCPUs (AMD EPYC).", "A run: 9 s on 4 vCPUs (AMD EPYC).", "phonopy, phonon dispersion from given force constants (46 atoms): 3 s on 4 vCPUs (AMD EPYC).", "Together these used 577 vCPU-hours."]}}